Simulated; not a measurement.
{"formula": "Mg2CdSeS2", "space_group": "Cmc2_1", "property": "point defect", "of": {"defect": "Cd vacancy"}, "method": {"name": "DD-RSH-CAM supercell at one k-point, with the atoms held where r²SCAN+rVV10 left them after a search in PBEsol, and corrected for its size", "program": "VASP 6.6.1, with our DFT code for the band gap and the permittivities, and pydefect 0.10.1 for the correction", "known_error": "This sort of defect wasn't checked systematically, but donors' levels deeper than 0.1 eV were 0.4 eV from measured ones on average, and anion vacancies' 0.2 eV."}, "notes": ["Charges from +4 to −2 were calculated, in a supercell of 48 atoms whose images lie 9.7 Å apart. There, at one mean-value k-point, away from Γ, VASP relaxed 48 defect structures with PBEsol, and then, with r²SCAN+rVV10, the best at each charge that the defect held. A relaxation stops, often at its first step in the second functional, once it is predicted to gain under 4 meV more in the first or 8 meV in the second, and that gain is counted. One that runs out of steps may have up to 50 meV left. The size correction (after Kumagai and Oba) uses a static permittivity of 7.0 to 7.7 by axis.", "The remaining notes are on the crystal's structure and ground state.", "The gap in r²SCAN+rVV10 is typically 20 to 30% too narrow, by our tests."], "caution": "Some of these results are doubtful; see the notes after them.", "structure": {"cell": {"a": 12.379, "b": 7.112, "c": 6.644}, "sites": [["Mg", "8b", 0.1739, 0.1601, 0], ["Cd", "4a", 0, 0.3201, 0.4829], ["Se", "4a", 0, 0.3205, 0.8823], ["S", "8b", 0.1735, 0.1604, 0.3684]], "relaxed_in": "r²SCAN+rVV10", "starting_structure": "a calculated one from the Alexandria database"}, "values": {"host_band_gap_eV": 4.28, "stable_charges": [4, 3, 2, 0, -1, -2], "transition_levels": [{"charges": "+4/+3", "above_valence_band_eV": null, "below_conduction_band_eV": null}, {"charges": "+3/+2", "above_valence_band_eV": 0.28, "below_conduction_band_eV": 4.0}, {"charges": "+2/0", "above_valence_band_eV": 1.69, "below_conduction_band_eV": 2.59}, {"charges": "0/-1", "above_valence_band_eV": 1.96, "below_conduction_band_eV": 2.32}, {"charges": "-1/-2", "above_valence_band_eV": 2.14, "below_conduction_band_eV": 2.14}]}, "ground_state": {"method": "r²SCAN+rVV10", "program": "our DFT code", "energy_above_hull_meV_per_atom": 59, "magnetic_order": "none"}, "notes_on_the_results": {"notes": ["VASP then ran DD-RSH-CAM on seven of the defect's structures and on the perfect cell, with the atoms held. Those are the states that were stable in r²SCAN or might become so, and the hybrid hasn't tested any other charge. The valence-band top is the perfect cell's highest level, moved by r²SCAN's step from its k-point to the true top, and the gap of 4.3 eV is DD-RSH-CAM's by our DFT code. DD-RSH-CAM's share of exact exchange falls from 100% at short range to 22% at long range, which is the inverse of the crystal's electronic permittivity, and is half way between at 0.4 Å.", "A hybrid can put a charge's structures and spins in another order than r²SCAN+rVV10 does, and tends to favour bonds between anions. So any other one that r²SCAN+rVV10 had relaxed was to be repeated too, if by r²SCAN+rVV10's differences of energy it would come within 0.2 eV of being stable in DD-RSH-CAM, or within 0.8 eV where it has more such bonds than r²SCAN+rVV10's choice. None came so near.", "As the Fermi level rises through the gap, the defect's charge goes from +4 to +3, then +2, then 0, then −1, then −2. (+3/+2) lies 0.28 eV above the valence-band top and 4.00 eV below the conduction-band bottom. (+2/0) lies 1.69 eV above the valence-band top and 2.59 eV below the conduction-band bottom. It takes more than one electron at once (negative U), and there the charge +1 lies 0.34 eV higher. (0/−1) lies 1.96 eV above the valence-band top and 2.32 eV below the conduction-band bottom. (−1/−2) lies 2.14 eV above the valence-band top and 2.14 eV below the conduction-band bottom.", "Counting from the valence-band top, the study from r²SCAN+rVV10's energies, in HSE06's gap of 3.4 eV, has (+2/0) at 1.10 eV; (0/−1) at 1.23 eV; (−1/−2) at 1.68 eV. That puts (+2/0) 2.33 eV, (0/−1) 2.21 eV and (−1/−2) 1.76 eV below HSE06's conduction-band bottom.", "At a charge of −2, its 2 nearest S (at first 2.55 Å away) move by under 0.05 Å on average, and its 2 nearest Se (at first 2.65 Å away) move about 0.2 Å inwards. At a charge of −1, with one unpaired electron and 88% of the atoms' spin on two Se, its 2 nearest S (at first 2.55 Å away) move about 0.05 Å inwards, and its 2 nearest Se (at first 2.65 Å away) move about 0.2 Å inwards. At a charge of 0, one Se atom nearby moves 1.2 Å towards the site, and then has 1 Se at 2.45 Å and 2 Mg at 2.73 Å, while one other Se atom moves 0.6 Å. At a charge of +2, one Se atom nearby moves 3.3 Å, into the empty site, and then has 1 Se at 2.50 Å and 2 S at 2.50 Å. At a charge of +3, with one unpaired electron and 82% of the atoms' spin on one Se and two S, one Se atom nearby moves 2.9 Å, into the empty site, and then has 2 S at 2.42 Å and 1 Se at 2.44 Å.", "At a charge of 0 at least one starting structure didn't settle, or rearranged the whole cell, and is left out. At a charge of 0 or above, the vacancy's holes can bond the anions around it in many ways. So further starting structures brought those anions together, or moved one towards the empty site. The most promising new structures, if any, were also relaxed in r²SCAN+rVV10, and count where it finds them clearly lower. A still lower one isn't ruled out. That near the valence-band top, and at so high a charge, (+4/+3) and (+3/+2) may not lie in the gap at all, given the error of the correction for the cell's size.", "At a charge of +2 and +3 it has in effect become Se on Cd's site beside a vacancy of Se. No barrier to that change was calculated, so a plain vacancy may persist, with other levels. Only the nearest neighbours are listed, so longer bonds may be left out.", "The charge −1 is stable by only 0.09 eV, which is within this method's error, so it may not be stable at all. In the study in r²SCAN, the last hole at a charge of +4 and +3 is bound hardly more deeply, if at all, than one that traps itself in the perfect crystal, which gains 0.27 eV with its self-interaction avoided. So it may belong or pass to the host, and those charges may not be stable.", "Separate calculations, on this crystal or similar ones, suggest that, at a charge of +4 or −1, the vacancy may have a lower structure than this search found, in which an atom of another element has left its own site for the empty one. So the values that this is estimated to change most aren't given, and others may be off by some tenths of an eV. The other values and notes are for the structures that were found, which may persist behind a barrier that wasn't calculated."]}, "run_times": {"this_property": ["Our DFT code, r²SCAN DFPT permittivity and Born charges with their ground state (12 atoms, 72 k-points, further k-points of its own for the field's response): 50 s on 16 vCPUs (Intel Xeon).", "Our DFT code, RPA@r²SCAN dielectric matrix at one q-point with its ground state (12 atoms, 4 k-points, 1,220 empty bands, 150 eV screening cutoff): 23 s on 16 vCPUs (AMD EPYC).", "Our DFT code, DD-RSH-CAM single point (12 atoms, 36 k-points): 39 s on 16 vCPUs (Intel Xeon 6975P-C).", "Our DFT code, DD-RSH-CAM's screened stand-in single point with band energies (12 atoms, 36 k-points, bands at 1 k-point): 80 s on 16 vCPUs (Intel Xeon).", "Our DFT code, r²SCAN single point, 2 runs (12 atoms): 8 s (36 k-points) and 43 s (128 k-points) on 4 vCPUs.", "Our DFT code, r²SCAN single point with band energies, 3 runs (12 atoms): from 18 s (36 k-points, bands at 4 k-points) to 36 s (36 k-points, bands at 63 k-points) on 4 vCPUs (Intel Xeon), summing to 77 s.", "Our DFT code, HSE06 single point with band energies (12 atoms, 36 k-points, bands at 1 k-point): 70 s on 16 vCPUs (Intel Xeon).", "Our DFT code, r²SCAN DFPT Γ-point phonons, permittivity and Born charges with their ground state (12 atoms, 72 k-points, further k-points of its own for the field's response): 35 s on 16 vCPUs (AMD EPYC).", "pydefect, finite-size charge corrections, 50 runs: 2 to 4 s each on 4 vCPUs, summing to 1.9 min.", "Its runs, timed or not, include those on the perfect crystal, and the semilocal search for the defect's structures."]}}